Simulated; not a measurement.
{"formula": "YTi2", "space_group": "Cmcm", "property": "magnetic ordering temperature, exchange couplings and magnons", "method": {"name": "r²SCAN linear response, with a classical Monte Carlo", "program": "The DFT code and UppASD 6.0.2"}, "notes": ["The spins are turned slightly, with all the electrons free to relax, and the energy is mapped on E = −Σ J e·e over pairs of unit vectors, so a positive J favours parallel spins.", "The model leaves out anisotropy, which can hold a collinear order against a small gain.", "The Curie–Weiss temperature is much rougher than an ordering temperature, and can have the wrong sign where couplings compete.", "A coupling's neighbours are the number of such pairs that an atom of its first site has, on average.", "The remaining notes are on the crystal's structure and ground state.", "r²SCAN can give a metal moments that are too large, or that the real one lacks, and can choose the wrong order."], "caution": "Some of these results are doubtful; see the notes after them.", "values": {"neel_temperature_K": null, "mean_field_temperature_K": null, "curie_weiss_temperature_K": -417, "model_keeps_the_order": false, "magnon_bandwidth_meV": null, "mean_spins_with_what_they_induce_μB": {"Ti": 0.84}, "chief_couplings": [{"pair": "Ti–Ti", "distance_Å": 2.74, "neighbours": 2, "spins": "parallel", "J_meV": -11.9}, {"pair": "Ti–Ti", "distance_Å": 2.83, "neighbours": 2, "spins": "opposed", "J_meV": -11.2}, {"pair": "Ti–Ti", "distance_Å": 3.13, "neighbours": 2, "spins": "opposed", "J_meV": -23.6}, {"pair": "Ti–Ti", "distance_Å": 4.01, "neighbours": 2, "spins": "opposed", "J_meV": 2.6}, {"pair": "Ti–Ti", "distance_Å": 4.26, "neighbours": 1, "spins": "opposed", "J_meV": -11.1}, {"pair": "Ti–Ti", "distance_Å": 4.85, "neighbours": 2, "spins": "parallel", "J_meV": 7.0}, {"pair": "Ti–Ti", "distance_Å": 5.28, "neighbours": 2, "spins": "parallel", "J_meV": -3.2}, {"pair": "Ti–Ti", "distance_Å": 5.61, "neighbours": 4, "spins": "opposed", "J_meV": -4.6}]}, "structure": {"cell": {"a": 10.768, "b": 5.184, "c": 4.85}, "sites": [["Y", "4c", 0, 0.2286, 0.25], ["Ti", "8g", 0.1976, 0.6914, 0.25]], "relaxed_in": "r²SCAN", "starting_structure": "a calculated one from the Open Quantum Materials Database"}, "ground_state": {"method": "r²SCAN", "program": "dft", "energy_above_hull_meV_per_atom": 144, "magnetic_order": "antiferromagnetic"}, "notes_on_the_results": {"notes": ["The state that began with all its spins parallel has lost its moments, and lies 20 meV per spin above this order in r²SCAN, which is far less than parallel spins do in the model. So its spins don't follow the model, and none of these values can be relied on.", "In this calculation it is a metal.", "All of one atom's couplings add up to: Ti +84.9 meV. In such a sum each counts as positive where it favours this order. The model fades them out between 12 and 24 Å, and each sum is of the faded ones, though the chief couplings are given whole. In the model, parallel spins lie 96 meV per spin above this order, with the structure held.", "Cooled in UppASD, the model ends in a spiral or canted state, 7.5 meV per spin below this order. That gain is 15.0% of the cooled state's energy. In that state the Ti–Ti pairs at 2.74 Å that are parallel in this order have a mean cosine of −0.15, and the Ti–Ti pairs at 3.13 Å that are opposed in this order have a mean cosine of −0.36.", "In a classical Monte Carlo (UppASD) the cooled state orders at 275 K, against 386 K in mean field. Since that state isn't the collinear order that was calculated, neither of its temperatures is given as a value. Couplings from small turns may not hold so far from the calculated order, so they suggest only that turning some spins would lower it. Moments this small change their size as they turn, which the model leaves out, so the temperatures may be wrong by a factor of two or more.", "The response is on a k-mesh of 720 points, with a smearing of 0.1 eV.", "A metal's distant couplings converge slowly. In our test on 142 metals of up to 16 atoms, by the force theorem, a k-mesh 1.5 times as fine, with the couplings faded out by 36 Å, changed the mean-field temperature by a median 1%. It changed those stiffnesses and magnon speeds that we would give as values by a median 3%, and one in ten by over 14%, and it reversed the order's stability against small turns in 9 of the metals."]}, "run_times": {"this_property": ["r²SCAN single point (6 atoms, 120 k-points, spin-polarised, light settings): 11 s on 4 vCPUs (Intel Xeon).", "r²SCAN single point with exchange couplings (6 atoms, 720 k-points, spin-polarised): 40 min on 8 vCPUs (Intel Xeon).", "UppASD, classical Heisenberg Monte Carlo temperature scan with the model's ground state (4 spins and 3,464 couplings per cell, supercells of some thousands of spins): 12 min on 4 vCPUs (AMD EPYC).", "Together these used 6.1 vCPU-hours."]}}